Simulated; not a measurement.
{"property": "core-level binding energies and their shifts (XPS)", "surface": "bare rutile TiO₂(110)", "species": "Hhfac (hexafluoroacetylacetone (enol)), after a reaction on the surface. It is split into C5HF6O2 (bonded to the surface's Ti) and H (bonded to the surface's O). Within the adsorbate 1 O–H bond opened.", "structure_from": "r²SCAN+rVV10 in our DFT code relaxed it, after a search with a learned potential. That search was for the whole adsorbate and met this product on the way, so other products may lie lower, and the barrier to it wasn't calculated. In that functional it lies at -2.27 eV from the clean slab and the free adsorbate.", "series": ["Core levels of the products of the adsorption of Hhfac on the bare (110) faces of rutile oxides, changing the metal", "Core levels of the products of the adsorption of Hhfac on rutile TiO₂(110), changing how the surface is ended"], "slab": "The slab was cut from the bulk crystal, with 3 trilayers, of which the lowest is held. Its back has split water, which stands in for the crystal below. Here its cell has 80 O, 14 H, 36 Ti, 5 C and 6 F in all, on 1.15 nm², which makes 0.87 of the added species per nm². Binding on this face swings with the number of layers. On the bare slab, split water is bound about 0.1 eV (8%) more strongly than the mean for six and seven layers, and NH₃ within 2% of it. The slab's highest filled level lies in its lower half, about 0.3 eV inside the upper half's gap.", "definition": "A binding energy is the energy that takes one electron out of that atom's core shell, with the other electrons relaxed and the nuclei held, as in the main line of an X-ray photoelectron spectrum (XPS). It counts from the clean face's vacuum level, with the substrate's own lines held where they are on the clean face, as spectra are aligned in practice. A measured spectrum counts from the sample's Fermi level, and so lies several eV lower, so it's the distances between the lines here, the substrate's included, that compare with one. A shift is this line less the other, so that a positive one is a higher binding energy. Its initial-state part is the change in the depth of the shell's Kohn–Sham level without a hole, and its final-state part is the rest, which is negative where the hole is better screened. Satellites, multiplets and vibrations are left out.", "method": "Plane-wave PAW DFT in VASP 6.6.1, in r²SCAN, HSE06 and PBEsol, all on that one structure, with a cutoff of 450 eV, real-space projectors, Gaussian smearing of 0.05 eV, a shifted 2×2 mesh, and the Coulomb kernel cut off across the vacuum. The PAW files are O, H, Ti_sv, C and F. Each energy is the difference of two self-consistent total energies, with and without the hole (ΔSCF). The hole is spherical and has no spin, and the rest of the core is frozen. The runs have no spin. The electron leaves the slab. Our own classical correction turns the thin slab, with a hole in every cell, into a thick solid with one hole. It treats the hole as a charge in a layered dielectric (after Komsa and Pasquarello, Phys. Rev. Lett. 110, 095505, 2013), whose permittivity is the slab's own answer to a field in r²SCAN. With a hole the bands' fillings are held, with few or no empty bands, so VASP's warnings of too few bands and of their order are expected. The energy is minimised until a step gains under 3 meV, or for at most 16 steps (twice, if those still gain over 30), in PBEsol from the ground state's orbitals, and then in each other functional from the last one's. That aims at the state which grows out of the ground state, though where the hole pulls an empty level down, electrons can drift into it. HSE06 took one point of that mesh, plus r²SCAN's change from there to the whole mesh. Charges are Bader's, from critic2, and count the hole's own. They're only a rough guide to a shift, since a hole makes its atom's basin swell, and the border between two atoms of one element moves easily. So a species' gain of Bader electrons overstates what the hole draws from the slab, most of all where its atom is bonded to the surface. A bond here is a distance within about 0.4 Å of the sum of two covalent radii.", "scale": "The calculation gives only differences, so each functional is made to match one measured line of each element, which no shift depends on: O 1s at 539.9 eV in H2O gas (as given by Ozaki et al., 2016); F 1s at 694.31 eV in HF gas (as given by Beach, 1985); C 1s at 290.84 eV in CH4 gas (as given by Wang and Chong, 2025); Ti 2p3/2 at 453.8 eV from the Fermi level in titanium (as given by the X-Ray Data Booklet), with HSE06 made to match r²SCAN on TiCl4 gas instead. ", "known_errors": "Our lab check was on OH, water and small molecules on oxides, half of them on TiO₂. r²SCAN missed 14 measured shifts between two lines of one element in one sample by 0.30 eV on average, or 11% of their mean size (HSE06 by 0.31 eV and PBEsol by 0.29 eV), and by 1.1 at most, and had the right sign in 14 of the 14 of 0.2 eV or more. It missed 4 distances between lines of unlike elements by 0.34 eV on average, or 0.16% (HSE06 by 0.26 eV and PBEsol by 0.53 eV), and by 0.5 at most. That met our own marks. It had no case like this one, with such a species on this sort of substrate, so these values' errors may be larger. A transition metal's own line in a compound is less sure: r²SCAN missed 6 measured shifts of Ti, Cr, Fe and Co between gases by 0.45 eV on average, or 18% (HSE06 by 0.30 eV). The scale of Ti is set in a metallic crystal, and carries over to other materials less well. On such scales r²SCAN's binding energies of gases were off from measurements by -0.1 to +0.1 eV for Sn, -1.2 to -0.3 eV for Ti, -1.1 to -0.3 eV for Cr, +0.3 to +0.4 eV for Fe and +0.2 to +0.9 eV for Co (at most 0.3%), and no other element was tested. A distance between such a line and another element's has that error too, and shifts between like compounds should be surer. On the molecules by which we chose the PAW files, r²SCAN's shifts differed on average from those of all-electron PySCF, whose whole core relaxes, by 0.03 eV for O (2%; 8 molecules; 0.05 eV in the final-state part alone), 0.03 eV for F (3%; 8 molecules; 0.01 eV in the final-state part alone), 0.05 eV for C (1%; 10 molecules; 0.03 eV in the final-state part alone) and 0.09 eV for Ti (3%; 3 molecules; 0.10 eV in the final-state part alone). In tests on a few insulators and semiconductors, a line moved by 0.03 eV on average and 0.16 at most with the holes twice as far apart, at the same coverage (21 holes, in PBEsol); by 0.03 eV on average and 0.10 at most with a thicker slab (9 holes, in PBEsol); by 0.01 eV on average and 0.08 at most with a finer k-mesh (15 holes, in PBEsol); by 0.03 eV on average and 0.13 at most with a cutoff of 600 eV and exact projectors (9 holes, in r²SCAN). Between our thin slabs of one compound, the distance of the substrate's own lines from each other varies by up to about 0.4 eV (0.7 in SrTiO₃). No shift of a surface species from a free molecule was checked against measurements, and such a one also has the error of the face's vacuum level. The lines are for this coverage, and include the field of the species in the other cells. In three PBEsol tests outside metals, a quarter of the coverage moved a line by 0.14 to 0.37 eV, or 14 to 27% of the species' change to the vacuum level. A line also depends on its structure: bonds 0.02 Å shorter moved one molecule's Hf 4f by 0.22 eV.", "substrate": {"about": "Its own lines are of a hole on one atom near the clean slab's middle, which is only 4 Å under its outermost atoms, moved by their initial-state shifts to the mean of that element's atoms there.", "binding_energy_eV": {"Ti 2p3/2": {"r²SCAN": 463.75, "HSE06": 464.07, "PBEsol": 463.3}, "O 1s": {"r²SCAN": 536.06, "HSE06": 536.14, "PBEsol": 536.12}}, "standard_deviation_of_those_atoms'_levels_in_r²SCAN_eV": {"Ti": 0.2, "O": 0.26}, "electronic_permittivity_in_the_slab's_middle_in_r²SCAN": 6.2, "change_of_the_vacuum_level_from_the_clean_face's_in_r²SCAN_eV": -0.33}, "lines": [{"line": "O 1s", "atom": "O1", "which_is": "O in C5HF6O2, bonded to C, and to Ti of the surface", "atoms_like_it_with_itself": 2, "bond_lengths_ang": {"C": [1.26], "surface Ti": [2.04]}, "height_over_the_clean_face's_outermost_heavy_atom_ang": 0.8, "binding_energy_eV": {"r²SCAN": 537.77, "HSE06": 537.78, "PBEsol": 537.74}, "shifts": [{"from": "the substrate's own line", "eV": {"r²SCAN": 1.71, "HSE06": 1.64, "PBEsol": 1.62}, "initial-state_part_in_r²SCAN_eV": 0.69, "final-state_part_in_r²SCAN_eV": 1.02}, {"from": "free Hhfac's O bonded to C", "eV": {"r²SCAN": -1.13, "HSE06": -1.13, "PBEsol": -1.21}, "initial-state_part_in_r²SCAN_eV": 0.51, "final-state_part_in_r²SCAN_eV": -1.64}], "in_r²SCAN": {"bader_charge_without_and_with_the_hole_e": [-1.21, -0.74], "species'_gain_of_bader_electrons_with_the_hole": 0.23, "correction_for_the_hole's_images_already_included_eV": 2.94}}, {"line": "F 1s", "atom": "F2", "which_is": "F in C5HF6O2, bonded to C", "atoms_like_it_with_itself": 6, "bond_lengths_ang": {"C": [1.33]}, "height_over_the_clean_face's_outermost_heavy_atom_ang": 2.9, "binding_energy_eV": {"r²SCAN": 693.64, "HSE06": 693.72, "PBEsol": 693.57}, "shifts": [{"from": "free Hhfac's F bonded to C (the mean of 6 such atoms, at 694.49 eV in r²SCAN, which lie from 694.41 to 694.63)", "eV": {"r²SCAN": -0.85, "HSE06": -0.81, "PBEsol": -0.88}, "initial-state_part_in_r²SCAN_eV": 0.27, "final-state_part_in_r²SCAN_eV": -1.12}], "in_r²SCAN": {"bader_charge_without_and_with_the_hole_e": [-0.65, 0.08], "species'_gain_of_bader_electrons_with_the_hole": 0.13, "range_of_the_like_atoms'_initial-state_shifts_from_this_one_eV": [-0.04, 0.05], "correction_for_the_hole's_images_already_included_eV": 3.28}}, {"line": "C 1s", "atom": "C3", "which_is": "C in C5HF6O2, bonded to O and 2 C", "atoms_like_it_with_itself": 2, "bond_lengths_ang": {"O": [1.26], "C": [1.39, 1.54]}, "height_over_the_clean_face's_outermost_heavy_atom_ang": 1.7, "binding_energy_eV": {"r²SCAN": 293.2, "HSE06": 293.48, "PBEsol": 293.04}, "shifts": [{"from": "free Hhfac's C bonded to O and 2 C (the mean of 2 such atoms, at 294.40 eV in r²SCAN, which lie from 294.33 to 294.47)", "eV": {"r²SCAN": -1.2, "HSE06": -1.12, "PBEsol": -1.27}, "initial-state_part_in_r²SCAN_eV": 0.5, "final-state_part_in_r²SCAN_eV": -1.7}], "in_r²SCAN": {"bader_charge_without_and_with_the_hole_e": [0.86, -0.25], "species'_gain_of_bader_electrons_with_the_hole": 0.24, "correction_for_the_hole's_images_already_included_eV": 3.04}}, {"line": "C 1s", "atom": "C4", "which_is": "C in C5HF6O2, bonded to 3 F and C", "atoms_like_it_with_itself": 2, "bond_lengths_ang": {"F": [1.33, 1.33, 1.35], "C": [1.54]}, "height_over_the_clean_face's_outermost_heavy_atom_ang": 2.5, "binding_energy_eV": {"r²SCAN": 297.88, "HSE06": 298.19, "PBEsol": 297.63}, "shifts": [{"from": "free Hhfac's C bonded to 3 F and C (the mean of 2 such atoms, at 298.93 eV in r²SCAN, which lie from 298.76 to 299.11)", "eV": {"r²SCAN": -1.05, "HSE06": -1.01, "PBEsol": -1.09}, "initial-state_part_in_r²SCAN_eV": 0.24, "final-state_part_in_r²SCAN_eV": -1.29}], "in_r²SCAN": {"bader_charge_without_and_with_the_hole_e": [1.88, 0.91], "species'_gain_of_bader_electrons_with_the_hole": 0.15, "correction_for_the_hole's_images_already_included_eV": 3.22}}, {"line": "C 1s", "atom": "C5", "which_is": "C in C5HF6O2, bonded to H and 2 C", "atoms_like_it_with_itself": 1, "bond_lengths_ang": {"H": [1.08], "C": [1.39, 1.39]}, "height_over_the_clean_face's_outermost_heavy_atom_ang": 2.2, "binding_energy_eV": {"r²SCAN": 290.46, "HSE06": 290.52, "PBEsol": 290.44}, "shifts": [{"from": "free Hhfac's C bonded to H and 2 C", "eV": {"r²SCAN": -1.33, "HSE06": -1.31, "PBEsol": -1.36}, "initial-state_part_in_r²SCAN_eV": 0.22, "final-state_part_in_r²SCAN_eV": -1.55}], "in_r²SCAN": {"bader_charge_without_and_with_the_hole_e": [0.13, -1.24], "species'_gain_of_bader_electrons_with_the_hole": 0.21, "correction_for_the_hole's_images_already_included_eV": 3.09}}, {"line": "Ti 2p3/2", "atom": "Ti6", "which_is": "surface Ti bonded to 5 O, and to O of the species", "atoms_like_it_with_itself": 2, "bond_lengths_ang": {"O": [1.93, 1.93, 1.93, 1.96, 1.96], "species O": [2.04]}, "height_over_the_clean_face's_outermost_heavy_atom_ang": -1.3, "doubt": "Its energy was slow to settle, probably as electrons drifted into a level that the hole pulls down. So every functional's value may include some or all of that transfer, and a measured line may be split, or lie higher. ", "binding_energy_eV": {"r²SCAN": 463.93, "HSE06": 464.33, "PBEsol": 463.46}, "shifts": [{"from": "the substrate's own line", "eV": {"r²SCAN": 0.19, "HSE06": 0.26, "PBEsol": 0.16}, "initial-state_part_in_r²SCAN_eV": 0.24, "final-state_part_in_r²SCAN_eV": -0.05}], "in_r²SCAN": {"bader_charge_without_and_with_the_hole_e": [2.34, 2.12], "correction_for_the_hole's_images_already_included_eV": 2.65}}, {"line": "O 1s", "atom": "O7", "which_is": "surface O bonded to H and 2 Ti", "atoms_like_it_with_itself": 1, "bond_lengths_ang": {"H": [0.96], "Ti": [2.01, 2.02]}, "height_over_the_clean_face's_outermost_heavy_atom_ang": 0.0, "binding_energy_eV": {"r²SCAN": 537.29, "HSE06": 537.38, "PBEsol": 537.23}, "shifts": [{"from": "the substrate's own line", "eV": {"r²SCAN": 1.23, "HSE06": 1.24, "PBEsol": 1.11}, "initial-state_part_in_r²SCAN_eV": -0.01, "final-state_part_in_r²SCAN_eV": 1.24}], "in_r²SCAN": {"bader_charge_without_and_with_the_hole_e": [-1.27, -0.8], "correction_for_the_hole's_images_already_included_eV": 2.71}}], "agreement_of_the_functionals": {"shifts_whose_sign_they_agree_on": 8, "shifts_whose_sign_they_disagree_on": 0, "their_mean_span": "0.09 eV, or 9% of the shifts' mean size"}, "clean_face's_top_atoms'_binding_energies_in_r²SCAN_eV": ["O bonded to 2 Ti, 0.0 Å deep: 535.33", "Ti bonded to 6 O, 1.1 Å deep: 463.20", "O bonded to 3 Ti, 1.1 Å deep: 536.12", "Ti bonded to 5 O, 1.4 Å deep: 463.79", "O bonded to 3 Ti, 2.6 Å deep: 535.43"], "structure": {"about": "In Å, with z along the outward normal. The atoms with lines are numbered, and the rest of the species and the slab's nearest atoms follow.", "cell_ang": [[10.972, 0.0, 0.0], [3.312, 10.46, 0.0], [0.0, 0.0, 24.0]], "atoms": ["O1 0.00 0.00 0.00", "F2 1.57 4.31 2.17", "C3 -0.32 0.75 0.96", "C4 2.38 3.32 1.77", "C5 0.38 1.84 1.46", "Ti6 -0.06 0.01 -2.04", "O7 1.81 -2.54 -0.72", "O 2.25 1.76 -0.01", "C 1.62 2.24 0.97", "C -1.58 0.31 1.74", "F -2.29 1.34 2.18", "F -1.19 -0.41 2.81", "F -2.36 -0.47 0.99", "F 2.91 2.76 2.87", "F 3.37 3.85 1.05", "H -0.02 2.37 2.31", "H 1.44 -2.02 0.00", "O -0.09 0.02 -3.97", "O 0.38 1.90 -2.00", "O 1.86 -0.12 -2.04", "O -2.02 0.13 -1.95", "O -0.56 -1.88 -1.95", "Ti 2.32 1.76 -2.02", "Ti 0.56 -3.54 -1.94", "Ti 3.14 -1.66 -1.96", "O 1.87 -2.64 -3.31", "O 2.79 3.67 -1.96", "O 5.16 5.39 -1.87", "O 4.22 -3.34 -1.87", "O 4.26 1.67 -1.94", "O 4.19 -0.81 -0.79", "Ti -2.46 -1.70 -2.22", "O -0.55 -4.32 -0.79", "O 0.42 4.33 -0.76", "O -4.36 0.91 -0.75", "O -1.96 2.60 -0.76", "Ti 1.13 0.89 -5.22", "O -2.02 2.67 -3.30", "O 2.32 1.79 -3.96", "Ti 4.68 3.52 -2.22"]}, "run_times": ["the ground state of a slab in VASP, in PBEsol and then r²SCAN, with its answer to a field (141 atoms): 2,230 s on 16 vCPUs (Intel Xeon).", "the ground state of a slab in VASP, in PBEsol and then r²SCAN and then HSE06 (141 atoms): 4,068 s on 16 vCPUs (AMD EPYC).", "a core hole of a slab in VASP, in PBEsol and then r²SCAN, 7 runs (141 atoms): 748 to 1,203 s each on 16 vCPUs (AMD EPYC, Intel Xeon).", "a core hole of a slab in VASP, in PBEsol and then r²SCAN and then HSE06, 7 runs (141 atoms): 2,098 to 4,189 s each on 16 vCPUs (AMD EPYC, Intel Xeon)."]}